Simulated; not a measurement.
{"series": "Core levels after a step on α-cristobalite SiO₂(101) with 4.9 single silanols per nm²: first GaL₃ binds at O–H and loses L as HL; and in this step an H atom takes the grafted group's L, as HL", "what_changes": "the ligand L", "about": "These values are gathered from the members' own records, and the series may have further members that aren't given here. A pair of members is compared in the methods that have both. The methods disagree on it if two put it in opposite orders, each by more than any stated margin, and it's otherwise too close to tell if one is within that margin. Signs are counted likewise. A percentage is null where the mean size is within the margin. Agreement between methods doesn't show that they're right.", "quantities": [{"quantity": "Ga 2p3/2 binding energy from the clean face's vacuum level, in eV", "methods_and_checks": ["Plane-wave PAW DFT in VASP 6.6.1, as the difference of total energies with and without a core hole, corrected on a surface for the hole's periodic images. Each functional takes the same structure, which r²SCAN+rVV10 in our DFT code relaxed, mostly from a learned potential's proposal. Each element's binding energies are tied to one measured line, so the functionals' agreement on their size shows little, and it's their changes between members that test them. The runs have a frozen core, and on our test molecules r²SCAN's 2p shifts of Al, Si, P and S were on average 6 to 7% larger than all-electron PySCF's, by up to 0.6 eV, and some metals' were off by as large a share or more. A small shift whose initial- and final-state parts nearly cancel can be off by a larger one. A member with unlike atoms of an element gives the sort that its note names. Unless the quantity names an element, that atom can be of another element from one member to the next, as the one that binds comes first. Outside metals each face has its own zero, its vacuum level, so a change of binding energy between faces includes that of their potentials, and spectra wouldn't show it as it stands. Members can differ in their site and coverage, and their own records have the known errors."], "members": [{"member": "Cl", "note": "2p3/2 of Ga in ClGa, bonded to Cl, and to 2 O of the surface; its own record has a doubt; its sort is unchecked against measurements", "r²SCAN": 1124.22, "HSE06": 1124.34, "PBEsol": 1123.95}, {"member": "NMe₂", "note": "2p3/2 of Ga in C2H6GaN, bonded to N, and to 2 O of the surface; its own record has a doubt; its sort is unchecked against measurements", "r²SCAN": 1123.36, "HSE06": 1123.51, "PBEsol": 1123.18}], "agreement": {"margin": 0.1, "all methods": {"on_each_member's_sign": {"agree": 2, "disagree": 0}, "on_each_pair's_order": {"agree": 1, "disagree": 0}}, "HSE06 against r²SCAN": {"on_each_member's_sign": {"agree": 2, "disagree": 0}, "on_each_pair's_order": {"agree": 1, "disagree": 0}, "mean_difference": 0.135, "mean_absolute_difference_as_percent_of_the_mean_size": 0.0, "mean_absolute_difference_in_changes_between_members_as_percent_of_their_mean_size": 3.5}, "PBEsol against r²SCAN": {"on_each_member's_sign": {"agree": 2, "disagree": 0}, "on_each_pair's_order": {"agree": 1, "disagree": 0}, "mean_difference": -0.225, "mean_absolute_difference_as_percent_of_the_mean_size": 0.0, "mean_absolute_difference_in_changes_between_members_as_percent_of_their_mean_size": 10.5}}}, {"quantity": "shift from the substrate's own line, of a surface atom that the species has changed, in eV", "methods_and_checks": ["Plane-wave PAW DFT in VASP 6.6.1, as the difference of total energies with and without a core hole, corrected on a surface for the hole's periodic images. Each functional takes the same structure, which r²SCAN+rVV10 in our DFT code relaxed, mostly from a learned potential's proposal. Each element's binding energies are tied to one measured line, so the functionals' agreement on their size shows little, and it's their changes between members that test them. The runs have a frozen core, and on our test molecules r²SCAN's 2p shifts of Al, Si, P and S were on average 6 to 7% larger than all-electron PySCF's, by up to 0.6 eV, and some metals' were off by as large a share or more. A small shift whose initial- and final-state parts nearly cancel can be off by a larger one. A member with unlike atoms of an element gives the sort that its note names. Unless the quantity names an element, that atom can be of another element from one member to the next, as the one that binds comes first. Outside metals each face has its own zero, its vacuum level, so a change of binding energy between faces includes that of their potentials, and spectra wouldn't show it as it stands. Members can differ in their site and coverage, and their own records have the known errors."], "members": [{"member": "Cl", "note": "1s of surface O bonded to Si, and to Ga of the species; its sort is unchecked against measurements", "r²SCAN": -1.22, "HSE06": -1.23, "PBEsol": -1.13}, {"member": "NMe₂", "note": "1s of surface O bonded to Si, and to Ga of the species; its sort is unchecked against measurements", "r²SCAN": -1.48, "HSE06": -1.48, "PBEsol": -1.41}], "agreement": {"margin": 0.1, "all methods": {"on_each_member's_sign": {"agree": 2, "disagree": 0}, "on_each_pair's_order": {"agree": 1, "disagree": 0}}, "HSE06 against r²SCAN": {"on_each_member's_sign": {"agree": 2, "disagree": 0}, "on_each_pair's_order": {"agree": 1, "disagree": 0}, "mean_difference": -0.005, "mean_absolute_difference_as_percent_of_the_mean_size": 0.4, "mean_absolute_difference_in_changes_between_members_as_percent_of_their_mean_size": 3.8}, "PBEsol against r²SCAN": {"on_each_member's_sign": {"agree": 2, "disagree": 0}, "on_each_pair's_order": {"agree": 1, "disagree": 0}, "mean_difference": 0.08, "mean_absolute_difference_as_percent_of_the_mean_size": 5.9, "mean_absolute_difference_in_changes_between_members_as_percent_of_their_mean_size": 7.7}}}]}